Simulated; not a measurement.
{"formula": "YbIn2Se4", "space_group": "Cccm", "property": "orbital make-up of the electronic states", "method": {"name": "r²SCAN+rVV10, with Löwdin's projections of the states", "program": "our DFT code", "known_error": "In our tests on 61 crystals, our DFT code and VASP agreed within 0.05 eV on a centre and 1 point on a share nine times in ten, but another choice of orbitals often changes a share by 10 to 60% of itself, and typically moves a centre by 0.1 eV, or by 0.3 for an early metal's d and 0.7 for a metal's p."}, "notes": ["Our DFT code projects the states on free atoms' orbitals, made orthogonal by Löwdin's method, and our own script averages over energy, so counts and shares are approximate.", "A shell's centre is the mean energy of the middle 80% of its filled states, over all its element's atoms, and its marks are the means around their 10% and 90% points. Its count includes its share of the bonds, so a formally empty shell has one too.", "Energies are from the valence-band top, and states are counted down to −12 eV, or −17 for Yb 5d, In 5s, In 5p and Se 4p. A shell may have gaps between its marks, so its centre is a mean and needn't be a level. Weight in a distant band can pull a mark far out, and the centre too.", "The shares of the highest filled and the lowest empty state are means over any states that are degenerate with them. Those within 0.3 eV can differ, since a flatter band nearby can outweigh that state.", "The rest of the states lies in shells that aren't named, such as most elements' outer s, or in no orbital, as between the atoms. Most metals' empty p shells aren't projected on, so their neighbours' counts and shares take in part of that weight.", "The d shell of Yb is wide enough to take in part of the neighbours' states, so its weight in the filled states can be too high.", "These states are calculated without spin–orbit coupling, which would split In 5p, Se 4p and Yb 4f, and could mix or swap the make-up of the band edges.", "The remaining notes are on the crystal's structure and ground state.", "r²SCAN binds trivalent Yb too weakly, by about 0.6 eV for each Yb atom beyond its usual error, and divalent YbCl₂ by 0.4, in our tests against measurement.", "r²SCAN puts ytterbium's filled 4f states too high, so the real gap may be much wider than r²SCAN's."], "structure": {"cell": {"a": 6.792, "b": 10.431, "c": 10.553}, "sites": [["Yb", "4a", 0, 0, 0.25], ["In", "8l", 0.0049, 0.2808, 0], ["Se", "8k", 0.25, 0.25, 0.1889], ["Se", "8l", 0.2114, 0.936, 0]], "relaxed_in": "r²SCAN+rVV10", "starting_structure": "a calculated one from the Materials Project"}, "values": {"filled_shells": {"Yb 5d": {"electrons_per_atom": 1.4, "centre_eV": null, "lower_mark_eV": null, "upper_mark_eV": -2.6}, "Yb 4f": {"electrons_per_atom": 13.9, "centre_eV": -0.05, "lower_mark_eV": -0.1, "upper_mark_eV": 0.0}, "In 5s": {"electrons_per_atom": 1.0, "centre_eV": -7.11, "lower_mark_eV": -13.0, "upper_mark_eV": -3.9}, "In 5p": {"electrons_per_atom": 1.5, "centre_eV": null, "lower_mark_eV": null, "upper_mark_eV": -3.0}, "Se 4p": {"electrons_per_atom": 4.5, "centre_eV": -3.82, "lower_mark_eV": -6.4, "upper_mark_eV": -2.4}}, "shares_within_0.3_eV_of_the_valence_band_top_percent": {"Yb 4f": 98, "Se 4p": 1}, "shares_within_0.3_eV_of_the_conduction_band_bottom_percent": {"In 5s": 37, "Se 4p": 28, "Yb 4f": 14, "In 5p": 6, "Yb 5d": 6, "the rest": 8}, "shares_of_the_highest_filled_state_percent": {"Yb 4f": 97, "Se 4p": 2}, "shares_of_the_lowest_empty_state_percent": {"Yb 4f": 36, "In 5s": 29, "Se 4p": 19, "Yb 5d": 6, "In 5p": 4, "the rest": 6}}, "ground_state": {"method": "r²SCAN+rVV10", "program": "our DFT code", "energy_above_hull_meV_per_atom": 40, "magnetic_order": "none"}, "notes_on_the_results": {"notes": ["Part of Yb 5d lies far down, among the s bands, which pull its lower mark down to −14.2 eV, and can pull its centre too, which comes out at −6.58 eV, so neither is given as a value.", "Part of In 5p lies far down, among the s bands, which pull its lower mark down to −14.3 eV, and can pull its centre too, which comes out at −6.93 eV, so neither is given as a value."]}, "run_times": {"this_property": ["Our DFT code, r²SCAN+rVV10 single point with density of states (14 atoms, 144 k-points, 600-point k-mesh for the density of states): 69 s on 16 vCPUs (AMD EPYC)."]}}